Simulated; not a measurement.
{"material": "TaN on Ga₂AsSb(001)", "family": "semiconductors under one contact", "design": {"semiconductor": "Ga2AsSb", "face": "(001)", "contact": "TaN"}, "name": "TaN on Ga₂AsSb(001)", "semiconductor": "Ga2AsSb", "semiconductor_face": "(001)", "contact": "TaN", "contact_structure": "rock salt", "contact_space_group": "Fm-3m", "spin": "none, so any magnetic order is left out", "terminating_element": null, "segregated_element": null, "method": "Periodic cells of alternating semiconductor and contact, each with two interfaces and its own orientation of the contact, which takes the strain. The learned potential PET-MAD chose each cell's endings and arrangement. Our DFT code then relaxed all but the semiconductor's middle in r²SCAN (PAW, 480 eV). A barrier joins r²SCAN's Fermi level to the bulk's HSE06 band edges through the electrostatic potential in that middle, with spin–orbit coupling in the valence edge. It and the interface energy are means of the cell's two interfaces. The interface energy is against the bulk semiconductor and a bulk supercell of the strained contact that is free to distort, at the chemical potentials given, which are in the middle of any range that is left free, and against the pure element for any added atoms. That supercell has the area in which the cell was searched, and is at least 8 Å thick. The interface energy with no reservoir has each cell at the potentials that favour it least, of those that the two crystals allow with the difference between the two mixed elements held as given. A relaxation has settled once its forces are under 0.12 eV/Å and the next step promises under 0.03 eV, or once they are under 0.35 eV/Å and two steps have gained under 0.03 eV.", "check_against_measurements": {"summary": "The calculated electron barriers were compared with 84 published values, for cleanly laid metals and a few silicides on 16 semiconductors, and their difference between two semiconductors under one contact was 0.42 eV off (root mean square), or 0.38 eV without two partly finished cases. Diamond, SiC, GaN and ZnO were then set aside, as their barriers had been 0.6 to 1.2 eV off in separate checks of changing the contact, and on the other eleven it was 0.30 eV off, against 0.58 eV for predicting none, with barriers that were 0.16 eV too low on average, and nearly 0.4 eV on ZnS, ZnTe and CdTe. The difference between two contacts on one III–V crystal was worse than predicting none, and so was that between two nitrides or other such compounds on Si or Ge. On Ge, counting a later comparison, six of the seven contacts that were calculated under 0.35 eV measure 0.49 to 0.60. The ordered alloys, InAs, GaSb, AlSb, AlP, BP, BAs, BeTe, CdSe, the polar faces of CdS, compound contacts on any of these but Si and Ge, hole barriers, interface energies and the effect of changing the face are unchecked.", "properties": {"electron barrier": {"bar": "missed, with an error in a change of 0.42 eV, against a bar of 0.40 and 1.50 for predicting no change, once two partly finished cases are counted", "least_change_taken_as_resolved": "0.45 eV"}}, "failed": {"a barrier's change between two contacts on one III–V crystal": "an error in a change of 0.22 eV, against a bar of 0.40 and 0.17 for predicting no change", "a barrier's change between two nitrides or other such compounds on Si or Ge": "an error in a change of 0.36 eV, against a bar of 0.40 and 0.26 for predicting no change"}}, "notes": ["arsenic's chemical potential is against its layers as r²SCAN relaxed them, which lie much further apart than in grey arsenic", "every interface is clean and at 0 K; the search lets the outer 3 to 4 Å of each crystal mix, which for a reactive metal can take up most or all of the contact, as that may be only 11 Å thick", "the search is short and can miss the lowest arrangement, and the barriers have no image lowering or band bending", "the k-mesh is shifted to leave out the zone's centre, so states at a band's very edge aren't sampled; a negative barrier means that the Fermi level lies in the band, and its size is rough", "VASP supplied the band edges' small steps from the k-mesh to the true extrema, and the spin–orbit shift", "the two mixed elements' chemical potentials differ as the energies of formation of GaAs and GaSb do, or as nearly as the contact allows", "Ga₂AsSb is an ordered crystal, which stands for the alloy with equal parts", "a parent compound's calculated gap is 0.2 to 0.4 eV too narrow, so this crystal's is probably narrower than the real alloy's"], "caution": "Some of these results are doubtful; see the notes after them.", "electron_barrier_eV": 0.39, "hole_barrier_eV": 0.02, "hse06_band_gap_eV": 0.41, "interface_energy_J_per_m2": 0.74, "interface_energy_with_no_reservoir_J_per_m2": 1.33, "values_are": "means over the cells", "cells_without_a_result": 0, "barrier_standard_error_eV": 0.1, "barrier_standard_error_is": "from the 0.14 eV by which such a contact's cells usually scatter", "chemical_potentials_against_the_elements_eV": {"Ga": -0.2, "As": -0.63, "Sb": -0.2, "Ta": -0.96, "N": -0.96}, "cells": [{"contact_face": "(111)", "contact_strains_percent": [5.6, -1.4], "area_angstrom2": 104.6, "formula": "As24Ga53N72Sb24Ta61", "electron_barrier_eV": 0.43, "hole_barrier_eV": -0.02, "interface_energy_J_per_m2": 0.62, "k_mesh": [4, 2, 1], "largest_force_eV_per_angstrom": 0.118, "relaxation_settled": true, "thickest_mixed_layer_angstrom": 0.0, "contact_atoms": 133, "contact_atoms_over_3.6_angstrom_from_the_semiconductors": 92, "structure_from_the_learned_potential": {"lattice_angstrom": [[4.176, 8.351, 0.0], [-8.351, 8.351, 0.0], [-4.988, -0.32, 39.098]], "species": ["N", "N", "N", "N", "N", "N", "N", "N", "N", "N", "N", "N", "Ta", "Ta", "Ta", "Ta", "Ta", "Ta", "Ta", "Ta", "Ta", "Ta", "Ta", "Ta", "N", "N", "N", "N", "N", "N", "N", "N", "N", "N", "N", "N", "Ta", "Ga", "Ga", "Ga", "Ga", "Ga", "Sb", "Sb", "Sb", "Sb", "Sb", "Sb", "Ga", "Ga", "Ga", "Ga", "Ga", "Ga", "As", "As", "As", "As", "As", "As", "Ga", "Ga", "Ga", "Ga", "Ga", "Ga", "Sb", "Sb", "Sb", "Sb", "Sb", "Sb", "Ga", "Ga", "Ga", "Ga", "Ga", "Ga", "As", "As", "As", "As", "As", "As", "Ga", "Ga", "Ga", "Ga", "Ga", "Ga", "Sb", "Sb", "Sb", "Sb", "Sb", "Sb", "Ga", "Ga", "Ga", "Ga", "Ga", "Ga", "As", "As", "As", "As", "As", "As", "Ga", "Ga", "Ga", "Ga", "Ga", "Ga", "Sb", "Sb", "Sb", "Sb", "Sb", "Sb", "Ga", "Ga", "Ga", "Ga", "Ga", "Ga", "As", "As", "As", "As", "As", "As", "Ga", "Ga", "Ga", "Ga", "Ga", "Ga", "N", "N", "N", "N", "N", "N", "N", "N", "N", "N", "N", "N", "Ta", "Ta", "Ta", "Ta", "Ta", "Ta", "Ta", "Ta", "Ta", "Ta", "Ta", "Ta", "N", "N", "N", "N", "N", "N", "N", "N", "N", "N", "N", "N", "Ta", "Ta", "Ta", "Ta", "Ta", "Ta", "Ta", "Ta", "Ta", "Ta", "Ta", "Ta", "N", "N", "N", "N", "N", "N", "N", "N", "N", "N", "N", "N", "Ta", "Ta", "Ta", "Ta", "Ta", "Ta", "Ta", "Ta", "Ta", "Ta", "Ta", "Ta", "N", "N", "N", "N", "N", "N", "N", "N", "N", "N", "N", "N", "Ta", "Ta", "Ta", "Ta", "Ta", "Ta", "Ta", "Ta", "Ta", "Ta", "Ta", "Ta"], "cartesian_positions_angstrom": [[0.141, 8.115, -15.871], [2.104, 5.188, -15.893], [1.606, 10.881, -15.825], [-2.808, 7.925, -15.916], [-1.406, 10.773, -15.951], [3.489, 7.925, -15.911], [-4.203, 5.17, -15.916], [-1.269, 5.323, -15.843], [-6.131, 8.134, -15.811], [-3.309, 13.529, -15.754], [0.679, 2.348, -15.876], [-4.628, 10.983, -15.749], [0.352, 6.196, -14.705], [-4.802, 14.622, -14.511], [-6.345, 11.734, -14.494], [-1.386, 8.964, -14.53], [1.775, 8.816, -14.603], [-0.92, 3.467, -14.572], [-4.499, 8.978, -14.67], [-2.818, 6.131, -14.425], [-5.896, 6.21, -14.659], [-3.316, 11.889, -14.248], [-7.797, 9.028, -14.453], [-0.027, 11.73, -14.415], [-4.35, 7.144, -13.697], [0.14, 9.906, -13.696], [-2.66, 4.329, -13.619], [-1.586, 12.683, -13.644], [-2.897, 9.971, -13.544], [-1.329, 7.146, -13.562], [-6.121, 9.932, -13.533], [-3.214, 15.501, -13.508], [-1.018, 1.601, -13.436], [1.858, 7.148, -13.416], [0.493, 4.424, -13.378], [-4.818, 12.748, -13.284], [1.955, 5.445, -12.41], [-1.768, 1.907, -11.684], [-2.283, 9.649, -11.604], [-6.135, 9.584, -11.605], [-1.956, 7.216, -11.56], [-6.588, 7.188, -11.601], [0.048, 10.442, -10.424], [-4.257, 6.28, -10.44], [0.144, 6.267, -10.294], [-4.484, 14.621, -10.281], [0.224, 2.159, -10.094], [-4.198, 10.467, -10.102], [-4.149, 4.224, -8.802], [0.088, 8.385, -8.719], [-4.191, 8.255, -8.689], [4.1, 8.33, -8.631], [-4.169, 12.635, -8.612], [-0.019, 4.292, -8.582], [-2.043, 12.525, -7.323], [-6.28, 8.3, -7.299], [-6.265, 12.545, -7.228], [2.072, 8.387, -7.232], [-2.125, 4.201, -7.292], [-2.06, 8.338, -7.352], [-2.084, 10.416, -5.946], [-6.259, 6.248, -5.913], [-6.267, 10.4, -5.916], [2.086, 6.287, -5.882], [2.082, 10.476, -5.898], [-2.086, 6.297, -5.923], [0.0, 10.439, -4.326], [-4.176, 6.264, -4.326], [-4.176, 10.439, -4.326], [-4.176, 14.615, -4.326], [0.0, 2.088, -4.326], [0.0, 6.264, -4.326], [-4.176, 4.176, -2.748], [-4.176, 8.351, -2.748], [-4.176, 12.527, -2.748], [0.0, 0.0, -2.748], [0.0, 4.176, -2.748], [0.0, 8.351, -2.748], [-2.088, 12.527, -1.374], [-6.264, 8.351, -1.374], [-6.264, 12.527, -1.374], [2.088, 8.351, -1.374], [-2.088, 4.176, -1.374], [-2.088, 8.351, -1.374], [-2.088, 10.439, 0.0], [-6.264, 6.264, 0.0], [-6.264, 10.439, 0.0], [2.088, 6.264, 0.0], [2.088, 10.439, 0.0], [-2.088, 6.264, 0.0], [0.0, 10.439, 1.579], [-4.176, 6.264, 1.579], [-4.176, 10.439, 1.579], [-4.176, 14.615, 1.579], [0.0, 2.088, 1.579], [0.0, 6.264, 1.579], [-4.176, 4.176, 3.158], [-4.176, 8.351, 3.158], [-4.176, 12.527, 3.158], [0.0, 0.0, 3.158], [0.0, 4.176, 3.158], [0.0, 8.351, 3.158], [-2.088, 12.527, 4.531], [-6.264, 8.351, 4.531], [-6.264, 12.527, 4.531], [2.088, 8.351, 4.531], [-2.088, 4.176, 4.531], [-2.088, 8.351, 4.531], [-2.089, 10.434, 5.919], [-6.284, 6.278, 5.917], [-6.248, 10.425, 5.919], [2.083, 6.271, 5.916], [2.085, 10.427, 5.906], [-2.079, 6.276, 5.905], [-4.181, 6.398, 7.465], [0.003, 10.451, 7.477], [0.007, 1.95, 7.476], [-0.001, 6.246, 7.484], [-4.188, 14.658, 7.536], [-4.171, 10.393, 7.544], [-4.145, 4.288, 8.941], [-0.013, 4.06, 8.959], [-4.187, 12.53, 9.041], [0.001, 8.351, 9.065], [-4.16, 8.36, 9.265], [-4.186, 16.678, 9.267], [-2.05, 12.517, 10.32], [-2.083, 4.182, 10.311], [2.052, 4.141, 10.361], [-2.004, 8.332, 10.555], [2.008, 8.388, 10.55], [-6.256, 8.328, 10.734], [-1.295, 10.534, 11.577], [1.302, 6.176, 11.515], [1.158, 10.627, 11.566], [-1.216, 6.124, 11.564], [-1.924, 14.34, 11.955], [-6.381, 10.655, 12.021], [-4.666, 5.629, 13.424], [-3.385, 13.916, 13.431], [0.502, 2.672, 13.392], [1.771, 5.69, 13.465], [-4.905, 11.038, 13.44], [-1.761, 11.028, 13.46], [-1.456, 5.584, 13.496], [1.463, 11.055, 13.494], [-3.133, 8.331, 13.652], [3.178, 8.315, 13.644], [0.017, 8.356, 13.634], [-6.249, 8.342, 13.725], [1.607, 9.257, 14.403], [-1.061, 3.644, 14.369], [-1.57, 9.261, 14.631], [-3.339, 12.035, 14.296], [-4.97, 14.8, 14.422], [-7.833, 9.289, 14.65], [-4.662, 9.232, 14.446], [-0.236, 12.086, 14.612], [-3.102, 6.448, 14.531], [0.147, 6.49, 14.384], [1.864, 3.76, 14.675], [-6.063, 6.51, 14.72], [-2.75, 4.567, 15.74], [-1.222, 1.98, 15.829], [-3.309, 10.341, 15.834], [-1.93, 12.991, 15.837], [0.048, 10.156, 15.792], [-4.8, 12.967, 15.726], [-1.427, 7.334, 15.78], [0.157, 4.809, 15.8], [1.579, 7.508, 15.884], [-3.582, 15.717, 15.841], [-6.259, 10.198, 15.863], [-4.615, 7.559, 15.939], [-3.538, 13.98, 17.134], [-1.598, 11.167, 16.944], [-0.074, 8.419, 17.118], [1.865, 5.568, 16.92], [-4.936, 11.291, 17.097], [-2.97, 8.413, 17.014], [-1.502, 5.666, 17.094], [0.441, 2.922, 16.904], [-6.352, 8.405, 17.143], [-4.411, 5.577, 16.929], [-2.873, 2.898, 17.096], [3.27, 8.436, 17.004], [-6.017, 6.468, 18.258], [-0.343, 12.276, 18.388], [1.614, 9.302, 18.236], [-5.222, 15.046, 18.316], [-3.221, 12.029, 18.229], [-1.728, 9.529, 18.401], [0.222, 6.457, 18.204], [-6.617, 12.251, 18.385], [-4.648, 9.322, 18.22], [-3.135, 6.681, 18.376], [-1.175, 3.73, 18.207], [-7.973, 9.58, 18.341], [-4.896, 13.129, 19.409], [-3.381, 10.388, 19.659], [-1.416, 7.581, 19.408], [0.1, 4.793, 19.641], [-6.28, 10.329, 19.465], [-4.773, 7.604, 19.644], [-2.806, 4.756, 19.452], [-1.285, 2.058, 19.644], [-3.53, 15.942, 19.385], [-1.998, 13.144, 19.644], [-0.029, 10.341, 19.429], [1.475, 7.564, 19.628], [-3.662, 14.264, 20.815], [-1.67, 11.199, 20.751], [-0.116, 8.638, 20.865], [1.816, 5.665, 20.657], [-5.052, 11.478, 20.834], [-3.052, 8.45, 20.702], [-1.568, 5.908, 20.823], [0.404, 2.86, 20.718], [-6.458, 8.639, 20.853], [-4.466, 5.636, 20.717], [-2.971, 3.077, 20.861], [3.167, 8.466, 20.643], [-6.693, 12.366, 22.053], [-4.75, 9.54, 21.908], [-3.208, 6.763, 22.109], [-1.26, 3.95, 21.924], [-8.1, 9.522, 22.104], [-6.142, 6.706, 21.922], [-0.403, 12.314, 22.16], [1.581, 9.515, 21.985], [-5.307, 15.154, 22.066], [-3.359, 12.291, 21.915], [-1.784, 9.49, 22.158], [0.157, 6.649, 21.972]]}, "structure_relaxed_in_r2scan": {"lattice_angstrom": [[4.176, 8.351, 0.0], [-8.351, 8.351, 0.0], [-5.003, -0.328, 39.044]], "species": ["N", "N", "N", "N", "N", "N", "N", "N", "N", "N", "N", "N", "Ta", "Ta", "Ta", "Ta", "Ta", "Ta", "Ta", "Ta", "Ta", "Ta", "Ta", "Ta", "N", "N", "N", "N", "N", "N", "N", "N", "N", "N", "N", "N", "Ta", "Ga", "Ga", "Ga", "Ga", "Ga", "Sb", "Sb", "Sb", "Sb", "Sb", "Sb", "Ga", "Ga", "Ga", "Ga", "Ga", "Ga", "As", "As", "As", "As", "As", "As", "Ga", "Ga", "Ga", "Ga", "Ga", "Ga", "Sb", "Sb", "Sb", "Sb", "Sb", "Sb", "Ga", "Ga", "Ga", "Ga", "Ga", "Ga", "As", "As", "As", "As", "As", "As", "Ga", "Ga", "Ga", "Ga", "Ga", "Ga", "Sb", "Sb", "Sb", "Sb", "Sb", "Sb", "Ga", "Ga", "Ga", "Ga", "Ga", "Ga", "As", "As", "As", "As", "As", "As", "Ga", "Ga", "Ga", "Ga", "Ga", "Ga", "Sb", "Sb", "Sb", "Sb", "Sb", "Sb", "Ga", "Ga", "Ga", "Ga", "Ga", "Ga", "As", "As", "As", "As", "As", "As", "Ga", "Ga", "Ga", "Ga", "Ga", "Ga", "N", "N", "N", "N", "N", "N", "N", "N", "N", "N", "N", "N", "Ta", "Ta", "Ta", "Ta", "Ta", "Ta", "Ta", "Ta", "Ta", "Ta", "Ta", "Ta", "N", "N", "N", "N", "N", "N", "N", "N", "N", "N", "N", "N", "Ta", "Ta", "Ta", "Ta", "Ta", "Ta", "Ta", "Ta", "Ta", "Ta", "Ta", "Ta", "N", "N", "N", "N", "N", "N", "N", "N", "N", "N", "N", "N", "Ta", "Ta", "Ta", "Ta", "Ta", "Ta", "Ta", "Ta", "Ta", "Ta", "Ta", "Ta", "N", "N", "N", "N", "N", "N", "N", "N", "N", "N", "N", "N", "Ta", "Ta", "Ta", "Ta", "Ta", "Ta", "Ta", "Ta", "Ta", "Ta", "Ta", "Ta"], "cartesian_positions_angstrom": [[0.082, 8.149, -15.828], [2.143, 5.113, -15.811], [1.672, 10.799, -15.802], [-2.808, 7.969, -15.891], [-1.383, 10.776, -15.942], [3.469, 7.994, -15.858], [-4.186, 5.145, -15.868], [-1.285, 5.356, -15.807], [-6.11, 8.166, -15.748], [-3.255, 13.525, -15.649], [0.717, 2.325, -15.835], [-4.558, 11.003, -15.629], [0.317, 6.179, -14.638], [-4.803, 14.658, -14.48], [-6.354, 11.735, -14.411], [-1.372, 8.866, -14.423], [1.73, 8.71, -14.513], [-0.874, 3.465, -14.551], [-4.502, 8.943, -14.659], [-2.826, 6.022, -14.378], [-5.821, 6.242, -14.642], [-3.354, 11.881, -14.118], [-7.834, 9.052, -14.404], [-0.088, 11.695, -14.395], [-4.276, 7.125, -13.633], [0.124, 9.88, -13.639], [-2.68, 4.255, -13.578], [-1.59, 12.646, -13.606], [-2.895, 9.976, -13.535], [-1.314, 7.067, -13.511], [-6.125, 9.937, -13.491], [-3.218, 15.506, -13.491], [-1.03, 1.569, -13.421], [1.832, 7.118, -13.298], [0.459, 4.403, -13.297], [-4.835, 12.786, -13.203], [1.924, 5.426, -12.326], [-1.833, 1.988, -11.696], [-2.262, 9.623, -11.583], [-6.159, 9.564, -11.543], [-1.96, 7.172, -11.522], [-6.594, 7.158, -11.585], [0.018, 10.465, -10.41], [-4.263, 6.262, -10.441], [0.125, 6.251, -10.231], [-4.47, 14.591, -10.253], [0.173, 2.152, -10.103], [-4.192, 10.452, -10.099], [-4.147, 4.227, -8.764], [0.114, 8.398, -8.697], [-4.196, 8.244, -8.666], [4.068, 8.318, -8.621], [-4.151, 12.605, -8.597], [-0.018, 4.257, -8.55], [-2.04, 12.514, -7.3], [-6.299, 8.301, -7.302], [-6.253, 12.528, -7.23], [2.071, 8.392, -7.198], [-2.123, 4.201, -7.27], [-2.051, 8.338, -7.351], [-2.084, 10.407, -5.934], [-6.26, 6.246, -5.908], [-6.268, 10.395, -5.911], [2.086, 6.268, -5.88], [2.083, 10.484, -5.879], [-2.082, 6.3, -5.915], [0.0, 10.439, -4.326], [-4.176, 6.264, -4.326], [-4.176, 10.439, -4.326], [-4.176, 14.615, -4.326], [0.0, 2.088, -4.326], [0.0, 6.264, -4.326], [-4.176, 4.176, -2.748], [-4.176, 8.351, -2.748], [-4.176, 12.527, -2.748], [0.0, 0.0, -2.748], [0.0, 4.176, -2.748], [0.0, 8.351, -2.748], [-2.088, 12.527, -1.374], [-6.264, 8.351, -1.374], [-6.264, 12.527, -1.374], [2.088, 8.351, -1.374], [-2.088, 4.176, -1.374], [-2.088, 8.351, -1.374], [-2.088, 10.439, 0.0], [-6.264, 6.264, 0.0], [-6.264, 10.439, 0.0], [2.088, 6.264, 0.0], [2.088, 10.439, 0.0], [-2.088, 6.264, 0.0], [0.0, 10.439, 1.579], [-4.176, 6.264, 1.579], [-4.176, 10.439, 1.579], [-4.176, 14.615, 1.579], [0.0, 2.088, 1.579], [0.0, 6.264, 1.579], [-4.176, 4.176, 3.158], [-4.176, 8.351, 3.158], [-4.176, 12.527, 3.158], [0.0, 0.0, 3.158], [0.0, 4.176, 3.158], [0.0, 8.351, 3.158], [-2.088, 12.527, 4.531], [-6.264, 8.351, 4.531], [-6.264, 12.527, 4.531], [2.088, 8.351, 4.531], [-2.088, 4.176, 4.531], [-2.088, 8.351, 4.531], [-2.086, 10.434, 5.917], [-6.283, 6.278, 5.912], [-6.238, 10.422, 5.915], [2.085, 6.271, 5.907], [2.079, 10.425, 5.899], [-2.086, 6.276, 5.898], [-4.184, 6.396, 7.46], [0.004, 10.446, 7.482], [0.008, 1.941, 7.449], [-0.002, 6.258, 7.467], [-4.189, 14.656, 7.519], [-4.164, 10.394, 7.538], [-4.146, 4.288, 8.929], [-0.008, 4.061, 8.893], [-4.166, 12.536, 9.018], [-0.009, 8.344, 9.067], [-4.161, 8.361, 9.243], [-4.203, 16.676, 9.23], [-2.045, 12.533, 10.325], [-2.054, 4.167, 10.276], [2.047, 4.143, 10.307], [-2.021, 8.323, 10.571], [2.011, 8.373, 10.553], [-6.278, 8.343, 10.669], [-1.294, 10.533, 11.576], [1.338, 6.153, 11.526], [1.18, 10.609, 11.531], [-1.232, 6.108, 11.541], [-1.966, 14.394, 11.908], [-6.385, 10.647, 11.926], [-4.649, 5.626, 13.405], [-3.361, 13.883, 13.381], [0.532, 2.672, 13.329], [1.797, 5.622, 13.439], [-4.905, 11.018, 13.37], [-1.734, 11.012, 13.489], [-1.492, 5.508, 13.466], [1.467, 11.018, 13.471], [-3.123, 8.317, 13.608], [3.185, 8.301, 13.61], [0.022, 8.326, 13.547], [-6.247, 8.28, 13.653], [1.614, 9.189, 14.347], [-1.034, 3.526, 14.353], [-1.62, 9.208, 14.634], [-3.389, 12.066, 14.145], [-5.065, 14.75, 14.589], [-7.869, 9.244, 14.574], [-4.714, 9.169, 14.36], [-0.242, 12.058, 14.614], [-3.104, 6.432, 14.555], [0.099, 6.458, 14.187], [1.86, 3.737, 14.654], [-6.029, 6.422, 14.688], [-2.762, 4.466, 15.711], [-1.216, 1.967, 15.772], [-3.248, 10.245, 15.84], [-1.94, 12.968, 15.804], [0.038, 10.058, 15.746], [-4.683, 12.764, 15.658], [-1.36, 7.241, 15.694], [0.152, 4.812, 15.716], [1.603, 7.481, 15.796], [-3.523, 15.687, 15.807], [-6.204, 10.092, 15.788], [-4.628, 7.599, 15.889], [-3.561, 13.912, 17.137], [-1.561, 11.216, 16.891], [-0.09, 8.31, 17.094], [1.886, 5.584, 16.852], [-4.89, 11.106, 17.132], [-2.908, 8.354, 16.984], [-1.52, 5.553, 17.025], [0.51, 2.9, 16.858], [-6.326, 8.339, 17.158], [-4.389, 5.621, 16.877], [-2.913, 2.756, 17.101], [3.332, 8.491, 16.911], [-6.016, 6.398, 18.224], [-0.272, 12.271, 18.359], [1.622, 9.198, 18.176], [-5.238, 15.079, 18.27], [-3.216, 12.014, 18.229], [-1.678, 9.485, 18.381], [0.214, 6.388, 18.106], [-6.624, 12.284, 18.326], [-4.6, 9.195, 18.216], [-3.068, 6.632, 18.365], [-1.195, 3.658, 18.131], [-7.967, 9.544, 18.329], [-4.883, 13.171, 19.333], [-3.379, 10.299, 19.621], [-1.334, 7.56, 19.454], [0.042, 4.733, 19.57], [-6.251, 10.392, 19.376], [-4.765, 7.514, 19.64], [-2.709, 4.789, 19.481], [-1.321, 1.984, 19.573], [-3.54, 15.921, 19.348], [-1.948, 13.061, 19.666], [0.064, 10.356, 19.419], [1.41, 7.481, 19.551], [-3.644, 14.214, 20.774], [-1.64, 11.15, 20.692], [-0.04, 8.627, 20.874], [1.772, 5.622, 20.626], [-5.041, 11.498, 20.795], [-3.044, 8.364, 20.7], [-1.514, 5.891, 20.917], [0.42, 2.842, 20.607], [-6.46, 8.672, 20.774], [-4.434, 5.603, 20.744], [-2.917, 3.088, 20.891], [3.146, 8.409, 20.624], [-6.735, 12.326, 22.031], [-4.732, 9.548, 21.821], [-3.213, 6.694, 22.2], [-1.184, 3.944, 21.941], [-8.124, 9.542, 22.056], [-6.149, 6.756, 21.816], [-0.423, 12.249, 22.155], [1.649, 9.553, 21.972], [-5.324, 15.074, 22.073], [-3.324, 12.259, 21.883], [-1.805, 9.508, 22.067], [0.224, 6.716, 21.982]]}}, {"contact_face": "(100)", "contact_strains_percent": [0.1, 0.1], "area_angstrom2": 87.2, "formula": "As20Ga40N54Sb26Ta52", "electron_barrier_eV": 0.36, "hole_barrier_eV": 0.06, "interface_energy_J_per_m2": 0.86, "rough_electron_barriers_at_the_semiconductors_upper_and_lower_faces_from_the_field_in_its_middle_eV": [0.42, 0.29], "k_mesh": [4, 4, 1], "largest_force_eV_per_angstrom": 0.114, "relaxation_settled": true, "thickest_mixed_layer_angstrom": 0.0, "contact_atoms": 106, "contact_atoms_over_3.6_angstrom_from_the_semiconductors": 77, "structure_from_the_learned_potential": {"lattice_angstrom": [[4.176, 8.351, 0.0], [-8.351, 4.176, 0.0], [1.102, -1.598, 40.299]], "species": ["N", "N", "N", "N", "N", "N", "N", "N", "N", "Ta", "Ta", "Ta", "Ta", "Ta", "Ta", "Ta", "Ta", "Ta", "Ta", "Ta", "Ta", "Ta", "Ta", "Ta", "Ta", "Ta", "N", "N", "N", "N", "N", "N", "N", "N", "N", "Sb", "Sb", "Sb", "Sb", "Sb", "Ga", "Ga", "Ga", "Ga", "Ga", "As", "As", "As", "As", "As", "Ga", "Ga", "Ga", "Ga", "Ga", "Sb", "Sb", "Sb", "Sb", "Sb", "Ga", "Ga", "Ga", "Ga", "Ga", "As", "As", "As", "As", "As", "Ga", "Ga", "Ga", "Ga", "Ga", "Sb", "Sb", "Sb", "Sb", "Sb", "Ga", "Ga", "Ga", "Ga", "Ga", "As", "As", "As", "As", "As", "Ga", "Ga", "Ga", "Ga", "Ga", "Sb", "Sb", "Sb", "Sb", "Sb", "Ga", "Ga", "Ga", "Ga", "Ga", "As", "As", "As", "As", "As", "Ga", "Ga", "Ga", "Ga", "Ga", "Sb", "Sb", "Sb", "Sb", "Sb", "Sb", "N", "N", "N", "N", "N", "N", "N", "N", "Ta", "N", "Ta", "Ta", "Ta", "Ta", "Ta", "Ta", "Ta", "Ta", "Ta", "Ta", "Ta", "Ta", "Ta", "Ta", "Ta", "Ta", "N", "N", "N", "N", "N", "N", "N", "N", "N", "N", "N", "N", "N", "N", "N", "N", "N", "N", "Ta", "Ta", "Ta", "Ta", "Ta", "Ta", "Ta", "Ta", "Ta", "N", "N", "N", "N", "N", "N", "N", "N", "N", "Ta", "Ta", "Ta", "Ta", "Ta", "Ta", "Ta", "Ta", "Ta"], "cartesian_positions_angstrom": [[-1.325, 5.5, -15.282], [1.403, 4.152, -15.25], [0.058, 8.442, -15.275], [-2.85, 2.911, -15.226], [2.812, 7.163, -15.221], [0.184, 1.35, -15.221], [-4.144, 7.157, -15.196], [-2.728, 9.639, -15.239], [-5.526, 4.185, -15.231], [-4.872, 9.226, -15.225], [-0.733, 10.521, -15.099], [-0.709, 3.398, -15.185], [-6.078, 6.204, -15.138], [-3.372, 11.768, -15.103], [2.187, 9.228, -15.182], [-2.037, 7.58, -15.06], [-3.489, 4.991, -15.128], [0.757, 6.316, -15.036], [1.47, 4.323, -13.157], [0.022, 8.307, -13.115], [2.771, 6.968, -13.049], [-2.908, 2.771, -13.053], [0.044, 1.512, -13.065], [-1.181, 5.668, -13.013], [-2.78, 9.936, -13.036], [-4.063, 6.755, -13.015], [-3.518, 11.975, -13.038], [-4.835, 9.01, -13.076], [-0.715, 10.384, -12.972], [-3.312, 4.846, -12.98], [-6.248, 6.437, -13.057], [-0.648, 3.572, -13.005], [-2.082, 7.737, -12.884], [2.115, 9.058, -12.981], [0.815, 6.33, -12.738], [-4.182, 10.446, -10.444], [-3.195, 2.191, -10.223], [-0.977, 6.178, -10.174], [-0.277, 2.0, -10.16], [-3.868, 6.357, -10.137], [0.004, 8.361, -8.797], [-4.041, 4.183, -8.628], [-4.229, 8.484, -8.68], [-0.129, 4.171, -8.614], [-4.129, 12.399, -8.681], [-6.207, 4.162, -7.339], [2.033, 4.195, -7.33], [2.085, 8.251, -7.329], [-2.087, 4.177, -7.118], [-2.084, 8.472, -7.333], [-2.074, 10.48, -5.903], [-6.263, 6.264, -5.946], [2.074, 6.237, -5.905], [-2.097, 2.003, -5.899], [-2.079, 6.361, -5.903], [-4.176, 2.088, -4.326], [-4.176, 6.264, -4.326], [-4.176, 10.439, -4.326], [0.0, 2.088, -4.326], [0.0, 6.264, -4.326], [-4.176, 4.176, -2.748], [-4.176, 8.351, -2.748], [0.0, 0.0, -2.748], [0.0, 4.176, -2.748], [0.0, 8.351, -2.748], [-6.264, 4.176, -1.374], [2.088, 4.176, -1.374], [2.088, 8.351, -1.374], [-2.088, 4.176, -1.374], [-2.088, 8.351, -1.374], [-2.088, 10.439, 0.0], [-6.264, 6.264, 0.0], [2.088, 6.264, 0.0], [-2.088, 2.088, 0.0], [-2.088, 6.264, 0.0], [-4.176, 2.088, 1.579], [-4.176, 6.264, 1.579], [-4.176, 10.439, 1.579], [0.0, 2.088, 1.579], [0.0, 6.264, 1.579], [-4.176, 4.176, 3.158], [-4.176, 8.351, 3.158], [0.0, 0.0, 3.158], [0.0, 4.176, 3.158], [0.0, 8.351, 3.158], [-6.264, 4.176, 4.531], [2.088, 4.176, 4.531], [2.088, 8.351, 4.531], [-2.088, 4.176, 4.531], [-2.088, 8.351, 4.531], [-2.09, 10.44, 5.894], [-6.261, 6.264, 5.92], [2.066, 6.268, 5.918], [-2.058, 2.086, 5.913], [-2.105, 6.262, 5.912], [-4.167, 2.109, 7.451], [-4.175, 10.443, 7.47], [-0.034, 6.235, 7.507], [-4.181, 6.242, 7.521], [0.022, 2.086, 7.533], [-0.036, 8.378, 9.006], [-4.22, 8.368, 9.055], [-8.258, 4.146, 9.092], [-4.142, 4.137, 9.106], [-0.042, 4.168, 9.147], [2.091, 8.302, 10.312], [-2.132, 8.423, 10.385], [2.068, 4.208, 10.494], [-6.155, 4.155, 10.542], [-2.128, 4.103, 10.566], [-2.126, 6.347, 11.722], [2.045, 6.331, 11.831], [-2.1, 1.871, 11.866], [-6.193, 6.307, 11.881], [-2.054, 10.412, 12.014], [-0.139, 6.37, 13.385], [-4.08, 6.885, 13.421], [0.057, 9.269, 13.421], [0.082, 1.617, 13.44], [-4.299, 11.218, 13.467], [-4.05, 4.11, 13.815], [-1.626, 1.173, 16.309], [-4.448, 2.502, 16.215], [-1.622, 8.062, 16.215], [-0.362, 3.93, 16.249], [1.276, 6.822, 16.238], [-7.164, 3.891, 16.34], [-4.304, 9.457, 16.309], [-5.814, 6.591, 16.333], [-0.664, 6.089, 16.308], [-2.988, 5.389, 16.444], [0.4, 1.937, 16.359], [-3.861, 7.386, 16.364], [3.342, 7.253, 16.359], [0.461, 8.916, 16.35], [-2.467, 3.313, 16.365], [-5.126, 4.5, 16.398], [-2.212, 10.108, 16.478], [-0.155, 4.003, 18.357], [1.094, 6.689, 18.376], [-1.46, 1.122, 18.494], [-5.693, 6.807, 18.452], [-1.456, 8.093, 18.412], [-4.448, 9.383, 18.452], [-7.304, 4.0, 18.52], [-4.364, 2.587, 18.415], [-3.11, 5.238, 18.565], [1.855, 4.645, 18.583], [-3.525, 7.388, 18.516], [-1.032, 5.97, 18.557], [0.59, 1.965, 18.538], [3.19, 7.305, 18.507], [0.621, 8.853, 18.574], [-2.213, 3.198, 18.555], [-2.337, 10.208, 18.61], [-5.233, 4.643, 18.604], [1.324, 6.755, 20.601], [-4.423, 9.678, 20.665], [-1.698, 8.012, 20.613], [-0.219, 3.863, 20.594], [-5.864, 6.627, 20.693], [-2.933, 5.531, 20.76], [-1.783, 1.262, 20.737], [-7.014, 3.866, 20.75], [-4.407, 2.467, 20.587], [0.411, 1.738, 20.709], [-4.949, 4.598, 20.768], [-2.389, 3.361, 20.757], [3.336, 7.594, 20.678], [-2.276, 10.101, 20.831], [0.379, 8.735, 20.777], [1.888, 4.635, 20.83], [-3.817, 7.528, 20.701], [-0.797, 6.029, 20.791], [1.828, 4.765, 23.09], [-3.557, 7.344, 22.876], [-1.041, 6.131, 23.025], [0.557, 2.075, 22.889], [-5.225, 4.771, 22.947], [-2.207, 3.161, 22.942], [3.175, 7.312, 22.867], [-2.339, 10.381, 22.986], [0.576, 8.931, 22.969], [-7.319, 4.076, 22.921], [-4.375, 2.669, 22.814], [-1.463, 1.134, 22.911], [-4.37, 9.448, 22.871], [-1.567, 8.253, 22.837], [1.054, 6.764, 22.793], [-5.716, 6.926, 22.852], [-3.033, 5.226, 22.918], [-0.236, 4.105, 22.792]]}, "structure_relaxed_in_r2scan": {"lattice_angstrom": [[4.176, 8.351, 0.0], [-8.351, 4.176, 0.0], [0.924, -1.445, 40.304]], "species": ["N", "N", "N", "N", "N", "N", "N", "N", "N", "Ta", "Ta", "Ta", "Ta", "Ta", "Ta", "Ta", "Ta", "Ta", "Ta", "Ta", "Ta", "Ta", "Ta", "Ta", "Ta", "Ta", "N", "N", "N", "N", "N", "N", "N", "N", "N", "Sb", "Sb", "Sb", "Sb", "Sb", "Ga", "Ga", "Ga", "Ga", "Ga", "As", "As", "As", "As", "As", "Ga", "Ga", "Ga", "Ga", "Ga", "Sb", "Sb", "Sb", "Sb", "Sb", "Ga", "Ga", "Ga", "Ga", "Ga", "As", "As", "As", "As", "As", "Ga", "Ga", "Ga", "Ga", "Ga", "Sb", "Sb", "Sb", "Sb", "Sb", "Ga", "Ga", "Ga", "Ga", "Ga", "As", "As", "As", "As", "As", "Ga", "Ga", "Ga", "Ga", "Ga", "Sb", "Sb", "Sb", "Sb", "Sb", "Ga", "Ga", "Ga", "Ga", "Ga", "As", "As", "As", "As", "As", "Ga", "Ga", "Ga", "Ga", "Ga", "Sb", "Sb", "Sb", "Sb", "Sb", "Sb", "N", "N", "N", "N", "N", "N", "N", "N", "Ta", "N", "Ta", "Ta", "Ta", "Ta", "Ta", "Ta", "Ta", "Ta", "Ta", "Ta", "Ta", "Ta", "Ta", "Ta", "Ta", "Ta", "N", "N", "N", "N", "N", "N", "N", "N", "N", "N", "N", "N", "N", "N", "N", "N", "N", "N", "Ta", "Ta", "Ta", "Ta", "Ta", "Ta", "Ta", "Ta", "Ta", "N", "N", "N", "N", "N", "N", "N", "N", "N", "Ta", "Ta", "Ta", "Ta", "Ta", "Ta", "Ta", "Ta", "Ta"], "cartesian_positions_angstrom": [[-1.307, 5.449, -15.235], [1.449, 4.073, -15.229], [0.051, 8.34, -15.142], [-2.81, 2.86, -15.268], [2.85, 7.106, -15.133], [0.226, 1.316, -15.276], [-4.201, 7.101, -15.248], [-2.687, 9.592, -15.298], [-5.471, 4.13, -15.274], [-4.846, 9.186, -15.344], [-0.682, 10.467, -15.076], [-0.719, 3.317, -15.294], [-6.046, 6.121, -15.099], [-3.307, 11.73, -15.127], [2.222, 9.162, -15.036], [-2.108, 7.469, -15.107], [-3.46, 4.95, -15.123], [0.776, 6.236, -14.996], [1.561, 4.282, -13.199], [0.023, 8.149, -13.036], [2.714, 7.01, -12.962], [-3.039, 2.64, -13.017], [-0.029, 1.399, -13.08], [-1.075, 5.518, -12.992], [-2.793, 10.0, -13.068], [-3.995, 6.668, -13.062], [-3.556, 11.91, -13.028], [-4.776, 9.066, -13.151], [-0.745, 10.235, -12.92], [-3.216, 4.772, -13.017], [-6.23, 6.418, -13.102], [-0.534, 3.488, -13.083], [-2.039, 7.574, -12.962], [2.036, 9.03, -12.799], [0.853, 6.204, -12.636], [-4.162, 10.455, -10.409], [-3.284, 2.194, -10.167], [-0.936, 6.185, -10.142], [-0.407, 1.998, -10.139], [-3.794, 6.331, -10.141], [0.003, 8.379, -8.778], [-4.049, 4.193, -8.593], [-4.217, 8.471, -8.7], [-0.126, 4.146, -8.595], [-4.152, 12.412, -8.67], [-6.223, 4.18, -7.328], [2.048, 4.17, -7.332], [2.073, 8.226, -7.302], [-2.088, 4.177, -7.094], [-2.086, 8.48, -7.319], [-2.075, 10.496, -5.897], [-6.264, 6.262, -5.934], [2.074, 6.203, -5.895], [-2.097, 1.988, -5.893], [-2.078, 6.367, -5.897], [-4.176, 2.088, -4.326], [-4.176, 6.264, -4.326], [-4.176, 10.439, -4.326], [0.0, 2.088, -4.326], [0.0, 6.264, -4.326], [-4.176, 4.176, -2.748], [-4.176, 8.351, -2.748], [0.0, 0.0, -2.748], [0.0, 4.176, -2.748], [0.0, 8.351, -2.748], [-6.264, 4.176, -1.374], [2.088, 4.176, -1.374], [2.088, 8.351, -1.374], [-2.088, 4.176, -1.374], [-2.088, 8.351, -1.374], [-2.088, 10.439, 0.0], [-6.264, 6.264, 0.0], [2.088, 6.264, 0.0], [-2.088, 2.088, 0.0], [-2.088, 6.264, 0.0], [-4.176, 2.088, 1.579], [-4.176, 6.264, 1.579], [-4.176, 10.439, 1.579], [0.0, 2.088, 1.579], [0.0, 6.264, 1.579], [-4.176, 4.176, 3.158], [-4.176, 8.351, 3.158], [0.0, 0.0, 3.158], [0.0, 4.176, 3.158], [0.0, 8.351, 3.158], [-6.264, 4.176, 4.531], [2.088, 4.176, 4.531], [2.088, 8.351, 4.531], [-2.088, 4.176, 4.531], [-2.088, 8.351, 4.531], [-2.088, 10.437, 5.887], [-6.265, 6.263, 5.921], [2.071, 6.269, 5.913], [-2.053, 2.086, 5.912], [-2.106, 6.263, 5.909], [-4.165, 2.12, 7.436], [-4.17, 10.448, 7.456], [-0.033, 6.248, 7.492], [-4.184, 6.239, 7.512], [0.021, 2.096, 7.537], [-0.03, 8.392, 8.987], [-4.243, 8.37, 9.028], [-8.245, 4.144, 9.086], [-4.14, 4.135, 9.1], [-0.058, 4.194, 9.134], [2.102, 8.309, 10.29], [-2.141, 8.438, 10.332], [2.055, 4.219, 10.465], [-6.155, 4.157, 10.541], [-2.133, 4.118, 10.56], [-2.146, 6.388, 11.705], [2.069, 6.342, 11.818], [-2.062, 1.887, 11.847], [-6.213, 6.33, 11.878], [-2.056, 10.395, 12.0], [-0.134, 6.432, 13.339], [-4.111, 7.011, 13.384], [0.068, 9.292, 13.349], [0.072, 1.606, 13.433], [-4.266, 11.235, 13.463], [-4.108, 4.224, 13.74], [-1.728, 1.297, 16.228], [-4.612, 2.57, 16.047], [-1.674, 8.11, 16.137], [-0.538, 4.04, 16.276], [1.184, 6.957, 16.204], [-7.325, 3.914, 16.418], [-4.39, 9.504, 16.33], [-5.95, 6.633, 16.374], [-0.743, 6.204, 16.272], [-3.204, 5.454, 16.502], [0.226, 2.025, 16.392], [-4.082, 7.41, 16.371], [3.22, 7.205, 16.35], [0.462, 9.1, 16.244], [-2.674, 3.439, 16.256], [-5.276, 4.5, 16.322], [-2.305, 10.104, 16.422], [-0.26, 4.036, 18.331], [0.947, 6.772, 18.319], [-1.616, 1.251, 18.452], [-5.814, 6.932, 18.488], [-1.537, 8.144, 18.323], [-4.588, 9.438, 18.508], [-7.449, 4.128, 18.571], [-4.476, 2.656, 18.32], [-3.175, 5.278, 18.63], [1.71, 4.753, 18.595], [-3.627, 7.439, 18.45], [-1.124, 6.019, 18.579], [0.488, 2.05, 18.628], [3.06, 7.388, 18.497], [0.48, 8.915, 18.535], [-2.315, 3.29, 18.526], [-2.45, 10.308, 18.512], [-5.322, 4.751, 18.539], [1.13, 6.823, 20.57], [-4.517, 9.762, 20.728], [-1.782, 8.094, 20.514], [-0.349, 3.978, 20.626], [-5.966, 6.74, 20.738], [-3.088, 5.616, 20.797], [-1.901, 1.332, 20.677], [-7.156, 3.988, 20.736], [-4.522, 2.535, 20.516], [0.246, 1.845, 20.79], [-5.076, 4.672, 20.747], [-2.53, 3.429, 20.716], [3.202, 7.673, 20.652], [-2.356, 10.175, 20.816], [0.27, 8.828, 20.816], [1.771, 4.732, 20.851], [-3.92, 7.628, 20.577], [-0.981, 6.092, 20.85], [1.627, 4.862, 23.113], [-3.693, 7.463, 22.741], [-1.12, 6.294, 23.052], [0.434, 2.169, 22.893], [-5.286, 4.839, 22.948], [-2.399, 3.247, 22.922], [3.055, 7.443, 22.961], [-2.521, 10.438, 22.962], [0.416, 8.999, 23.014], [-7.481, 4.16, 22.864], [-4.522, 2.724, 22.775], [-1.599, 1.234, 22.862], [-4.584, 9.53, 22.938], [-1.725, 8.352, 22.74], [0.946, 6.881, 22.763], [-5.826, 7.032, 22.888], [-3.094, 5.356, 22.897], [-0.426, 4.199, 22.821]]}}], "notes_on_the_results": {"notes": ["in cell 2 the two interfaces together are rich in the semiconductor's anions, as the search could choose among a face's endings and add atoms; a real contact with fewer to draw on could have another barrier", "at this strain the contact's ideal crystal is unstable, and distorts in the cell as it does in the bulk; the interface energy is rough, since a thin film needn't distort just as that bulk does, and each 0.03 eV an atom between them is worth about 0.3 J/m², or 40% of the interface energy", "the search could add or remove atoms at the chemical potentials given, as if from a reservoir, and the interface energy includes what that gained; had the two crystals been their only source, with pure elements left over or the alloy's proportions shifted, the same cells would give 1.33 J/m², or less if those elements reacted in turn", "along (001) this ordered alloy is a stack of pure planes, and the search tried only three of each face's four endings, so which parent compound's layer meets the contact, and a surplus of up to a plane, may come from that limit or from only a slight preference"]}, "run_times": ["structure search with the learned potential PET-MAD, 6 runs (107 to 234 atoms): 348 to 1,179 s each on 16 vCPUs (AMD EPYC, Intel Xeon).", "r²SCAN relaxation in our DFT code (234 atoms): 967 s on 60 vCPUs (AMD EPYC).", "r²SCAN single point in our DFT code (234 atoms): 379 s on 60 vCPUs (AMD EPYC).", "r²SCAN relaxation in our DFT code (192 atoms): 1,145 s on 16 vCPUs (AMD EPYC).", "r²SCAN single point in our DFT code (192 atoms): 240 s on 60 vCPUs (AMD EPYC).", "r²SCAN single points of the bulk references in our DFT code (2 atoms): 4 s on 16 vCPUs (AMD EPYC).", "relaxation of the strained bulk contact with the learned potential PET-MAD, 2 runs (2 atoms): 14 to 15 s each on 4 vCPUs (AMD EPYC).", "relaxations of a shaken bulk supercell with the learned potential PET-MAD, 2 runs (72 to 96 atoms): 73 to 111 s each on 16 vCPUs (AMD EPYC).", "r²SCAN relaxation of a bulk supercell of the contact in our DFT code, 2 runs (72 to 96 atoms): 245 to 431 s each on 16 vCPUs (Intel Xeon).", "r²SCAN single point of a bulk supercell of the contact in our DFT code, 4 runs (72 to 96 atoms): 43 to 726 s each on 16 vCPUs (Intel Xeon)."]}